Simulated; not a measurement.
{"formula": "Tm", "space_group": "P6_3/mmc", "property": "the elastic constants, and the bulk, shear and Young's moduli", "method": {"name": "small strains, starting from the crystal as relaxed in vdW-DF3-opt2", "program": "VASP 6.6.1", "run_in": "vdW-DF3-opt2", "as_run": ["VASP strained the relaxed crystal, in vdW-DF3-opt2."], "in_general": "The cell is strained slightly along each independent direction, its atoms are relaxed, and the elastic constants are read from the stresses, in the ground state's own method and magnetic order. The moduli are Hill's means for a dense polycrystal at 0 K. They say how a perfect crystal gives at first, and nothing of when it yields or breaks. Our DFT code, VASP or ABINIT gives the forces and stresses, and our own scripts fit the constants to them. Outside our DFT code they also relax the atoms, and they correct VASP's stress for its cutoff.", "caveats": ["Our PAW files hold the 4f electrons of Tm in the core, as those of a trivalent ion, so its 4f moments and levels are left out unless a method treats that shell by name."]}, "notes": ["VASP strained the relaxed crystal, in vdW-DF3-opt2."], "structure": {"cell": {"a": 3.509, "c": 5.445}, "sites": [["Tm", "2c", "1/3", "2/3", 0.25]], "relaxed_in": "vdW-DF3-opt2", "starting_structure": "a measured one from the Crystallography Open Database"}, "values": {"bulk_modulus_in_GPa": 49, "shear_modulus_in_GPa": 32, "Young's_modulus_in_GPa": 79}, "notes_on_the_results": {"notes": ["Elastic constants in GPa (atoms relaxed under strains of about 2%, x along a and y in the plane of a and b): C₁₁ = 91.3, C₁₂ = 27.9, C₁₃ = 25.8, C₃₃ = 97.1, C₄₄ = 30.9.", "A polycrystal, by Hill's mean: bulk modulus 48.7 GPa, shear modulus 32.0 GPa, Young's modulus 78.8 GPa, Poisson's ratio 0.23."]}, "run_times": {"this_calculation": ["The learned potential PET-OMat, finite-difference Hessian to precondition DFT's relaxation, 4 runs (2 atoms): 1 to 13 s each on 4 vCPUs (AMD EPYC), summing to 28 s.", "VASP, vdW-DF3-opt2 relaxation in a fixed cell for the elastic constants, 4 runs (2 atoms, 7,935 k-points): from 42 s (1 step) to 6.5 min (3 steps) on 16 vCPUs, summing to 11 min.", "Together these used 3.1 vCPU-hours."]}}